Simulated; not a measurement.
{"formula": "NaTl2SnCl5", "space_group": "Cmc2_1", "property": "relaxed structure and formation energy", "method": {"name": "r²SCAN+rVV10", "program": "our DFT code"}, "notes": ["The values with spin–orbit coupling rest on a further run, with no atom moved. All the others leave it out. In our tests on six compounds, our DFT code and VASP differed by 0.01 eV per atom on average in the coupling's effect on the formation energy.", "The hull is built from a list of measured and predicted phases of these elements, in the same method. Most of those were relaxed by a learned potential and then loosely by DFT, which in a few left the potential's cell as it was.", "Without spin–orbit coupling, which lowers free atoms of Tl, Pb, Bi and Po, the cohesive energy is too high.", "A label such as Tl1 counts that element's sites, in the structure's order.", "The formation energy is relative to bcc Na, hcp Tl, grey Sn and Cl₂ molecules.", "Our list of phases has no other structure of this formula, so none was compared.", "Without spin–orbit coupling, the gap in r²SCAN+rVV10 of a halide of Tl or Pb is typically about 10% too narrow."], "structure": {"cell": {"a": 4.422, "b": 18.358, "c": 12.722}, "sites": [["Na", "4a", 0, 0.2195, 0], ["Tl", "4a", 0, 0.1152, 0.3417], ["Tl", "4a", 0, 0.1459, 0.7184], ["Sn", "4a", 0, 0.4663, 0.5628], ["Cl", "4a", 0, 0.0759, 0.9516], ["Cl", "4a", 0, 0.2771, 0.3569], ["Cl", "4a", 0, 0.3321, 0.6399], ["Cl", "4a", 0, 0.3641, 0.0203], ["Cl", "4a", 0, 0.4894, 0.2618]], "relaxed_in": "r²SCAN+rVV10", "before_relaxation": {"source": "a calculated one from the Alexandria database", "space_group": "Cmc2_1", "cell": {"a": 4.493, "b": 18.194, "c": 13.878}, "sites": [["Na", "4a", 0, 0.22, 0], ["Tl", "4a", 0, 0.1106, 0.3577], ["Tl", "4a", 0, 0.1494, 0.7315], ["Sn", "4a", 0, 0.4636, 0.5711], ["Cl", "4a", 0, 0.0681, 0.9583], ["Cl", "4a", 0, 0.2775, 0.3618], ["Cl", "4a", 0, 0.3231, 0.6301], ["Cl", "4a", 0, 0.3705, 0.0232], ["Cl", "4a", 0, 0.4931, 0.2561]]}}, "values": {"formation_energy_eV_per_atom": -1.359, "energy_above_hull_meV_per_atom": 76, "cohesive_energy_eV_per_atom": 3.12, "band_gap_eV": 2.74, "gap_is_direct": true, "least_direct_gap_eV": 2.74, "density_g_per_cm3": 4.68, "volume_Å3_per_atom": 28.69, "magnetic_order": "none", "formation_energy_with_spin_orbit_eV_per_atom": -1.315, "band_gap_with_spin_orbit_eV": 2.69, "least_direct_gap_with_spin_orbit_eV": 2.69, "dimensions_of_bonding": 3, "is_polar": true, "nearest_neighbours_Å": {"Sn–Cl": 2.65, "Na–Cl": 2.67, "Tl–Cl": 2.98}, "neighbours": {"Na": "6 Cl at 2.67 to 2.99 Å [NaCl₆ octahedron, uneven bonds, angles 79 to 105°]", "Tl1": "7 Cl at 2.98 to 3.52 Å [1 more Cl at 3.78 Å]", "Tl2": "8 Cl at 3.16 to 3.56 Å", "Sn": "5 Cl (4 at 2.65 to 2.74 and 1 at 3.16 Å)", "Cl1": "1 Na at 2.71 Å, 2 Sn at 2.74 Å and 1 Tl at 3.23 Å", "Cl2": "2 Na at 2.86 Å and 3 Tl (1 at 2.98 and 2 at 3.16 Å)", "Cl3": "1 Sn at 2.65 Å, 2 Na at 2.99 Å and 3 Tl (2 at 3.52 and 1 at 3.56 Å)", "Cl4": "1 Na at 2.67 Å, 1 Sn at 3.16 Å and 4 Tl (2 at 3.19 and 2 at 3.36 Å)", "Cl5": "1 Sn at 2.66 Å and 4 Tl (2 at 3.36 and 2 at 3.37 Å)"}, "shortest_distances_of_other_pairs_Å": {"Na–Tl": 3.83}, "lowest_mixture_of_other_formulas": [{"formula": "Tl3SnCl5", "space_group": "P4_1", "share_of_atoms": 0.6, "formation_energy_eV_per_atom": -1.229, "structure_is_by_analogy": true}, {"formula": "NaCl", "space_group": "Fm-3m", "share_of_atoms": 0.222, "formation_energy_eV_per_atom": -2.147, "structure_is_from": "the Materials Project"}, {"formula": "TlSn2Cl5", "space_group": "I4/mcm", "share_of_atoms": 0.178, "formation_energy_eV_per_atom": -1.239, "structure_is_by_analogy": true}], "energy_above_that_mixture_meV_per_atom": 76}, "notes_on_the_results": {"notes": ["DFT reaches this structure both by itself and after a learned potential has taken the relaxation's first steps. No distortion of lower symmetry was looked for, except any that an order of spins or orbitals brings, so the crystal may be unstable against one.", "Through its 6 Cl, Na shares a face with 1 Tl, edges with 2 Na, 5 Tl and 2 Sn, and corners with 4 Tl and 1 Sn. Through its 7 Cl, Tl1 shares faces with 2 Tl, edges with 3 Na, 4 Tl and 2 Sn, and corners with 2 Na, 4 Tl and 2 Sn. Through its 8 Cl, Tl2 shares faces with 1 Na and 2 Tl, edges with 2 Na, 4 Tl and 2 Sn, and corners with 2 Na, 4 Tl and 3 Sn. Through its 5 Cl, Sn shares edges with 2 Na and 4 Tl, and corners with 1 Na, 5 Tl and 2 Sn (Sn–Cl–Sn 108°).", "No moments survive from a start with parallel spins.", "The band gap is direct, at the zone-boundary point k = (0.5, 0.5, 0). Here k is in the reciprocal axes of the conventional cell."], "on_the_method": {"known_error": "On compounds with a large volume per atom in our tests, it missed measured formation enthalpies by 0.06 eV per atom and volumes by 1.7% on average. Its competing phases and elements may have used any of our builds. Put on one zero, their energies agreed within 0.13 meV per atom in nine of ten, but about one magnetic run in fifty ended in another state."}}, "run_times": {"relaxation_and_ground_state": ["The learned potential PET-MAD, first guess at the structure, which DFT may not use (18 atoms): 21 s on 4 vCPUs (AMD EPYC).", "Our DFT code, r²SCAN+rVV10 single point, 3 runs (18 atoms, 20 k-points): from 18 s to 75 s (spin-polarised) on 4 vCPUs (Intel Xeon), summing to 2.2 min.", "Our DFT code, r²SCAN+rVV10 relaxation, 4 runs (18 atoms): from 8 s (20 k-points, 2 steps) to 53 s (20 k-points, 12 steps) on 16 vCPUs (Intel Xeon), summing to 95 s.", "Our DFT code, r²SCAN+rVV10 single point with band energies, 3 runs (18 atoms, 20 k-points): from 8 s (bands at 48 k-points) to 21 s (bands at 25 k-points) on 16 vCPUs, summing to 48 s.", "Our DFT code, r²SCAN+rVV10+SOC single point with band energies (18 atoms, 20 k-points, bands at 13 k-points): 32 s on 16 vCPUs (Intel Xeon).", "Together these used 57 vCPU-minutes."]}}